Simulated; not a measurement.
{"step": "SiCl(CH3)3* → SiCl(CH3)2* + CH3*", "face": "Ir(111)", "about": "Part of a network of reactions for the thermal atomic layer deposition of Ir on itself. The slab was cut from the crystal at rev-vdW-DF2's lattice (a = 3.859 Å), and is 11.1 Å thick, with its lowest 67% of atoms held. In rev-vdW-DF2's tests of this slab with Cl, CO and an adatom, a finer k-mesh than the energies' moved an energy of adsorption by up to 0.02 eV (1.0%), a wider cell (where the site was the same) by 0.05 eV (2.3%), and more held layers by 0.06 eV (2.9%), where the percentages are of those energies' mean size.", "method": "Plane-wave PAW DFT in our DFT code. rev-vdW-DF2 made the structures and vibrations, from starts that learned potentials proposed, and r²SCAN+rVV10, optB88-vdW and RPBE are single points on those structures. optB88-vdW is close kin to rev-vdW-DF2, so their agreement shows little, and RPBE has no dispersion, so it binds large fragments too weakly. A star marks what is adsorbed. Each fragment is alone in its cell on a clean face, where a film that grows is crowded and rough. Energies are electronic, with no zero-point energy unless they say so. The slab is Ir96, with its lowest 64 atoms held, in a cell of 1.03 nm² by 30 Å, with a dipole correction. Its k-mesh is 2×2 shifted for structures and 3×3 shifted for energies, which are extrapolated from a Gaussian smearing of 0.2 eV. Each energy had a search for lower electronic states. rev-vdW-DF2's also tested for a magnet, and the other methods have spin only where it found one. Wavenumbers are with the slab held still, so by the reduced mass the stretch of a bond to one of its atoms is too low, by up to about half where that atom is much the lighter. Reactants and products are each at their lowest found, and apart, from runs that aren't among those timed here. For a metal complex that any cycle doses, a whole silane, H2, O2, O3 and N2O, that is only among the forms in which it lands from the gas. Free molecules and solids were relaxed in rev-vdW-DF2 too, in cells and meshes of their own, and each method has one cutoff for them and the slab. Atoms count as bonded within 1.22 times the sum of their covalent radii plus 0.1 Å, and hollows of different stacking aren't told apart.", "search": "The learned potential PET-MAD began 36 scans and 80 guesses with the bonds half made, and refined the lowest, which it also tried at 24 other places. Another learned potential climbed from 32 copies of the lowest tops. DFT tried 2 of the lowest paths, and a lower one may exist. Moves between sites and conformers are taken to be faster than the step. One calculator jumped between all these structures, which is the likely cause of any warning on its trajectory's energy.", "known_errors": ["Against 15 barriers of small molecules on Ru, Rh, Ir and NiAl, derived from measurements (three are those of functionals that match molecular beams, one of them RPBE), the mean absolute error was 0.41 eV (46% of the mean size) in rev-vdW-DF2, 0.50 (55%) in r²SCAN+rVV10, 0.35 (39%) in optB88-vdW and 0.16 (18%) in RPBE. On average rev-vdW-DF2 put the 7 from the gas 0.56 eV (77%) too low, the 5 splittings on the surface 0.29 eV (31%) too low and the 3 recombinations 0.28 eV (22%) too high. In rev-vdW-DF2, 29 differences between them of over 0.2 eV (0.87 on average) were 58% off, and 86% had the right sign. So rev-vdW-DF2 missed our pass mark (0.2 eV and 25%, with differences under 50% off and 85% right in sign). RPBE met it. Trends between faces are barely tested. No measured case had a halogen, a precursor or a large ligand, or was on Mo or a silicide.", "A random 162 steps were searched again on PET-MAD alone, about three times as hard and from another seed. In rev-vdW-DF2 its top was over 0.1 eV lower (about 14% of a typical barrier) in 24, and that much higher in 11. Only 10 of the lower ones were converged saddles that lead to the products, and those were at most 0.5 eV lower.", "As a test of the program alone, VASP made r²SCAN+rVV10 single points on the same structures for 1099 steps of smaller fragments without spin. Its barriers differed from our DFT code's by a mean 0.004 eV (0.6% of their mean size), and by at most 0.03."], "outcome": "The top is a saddle that was converged on DFT's forces, with a negative curvature along its mode. DFT relaxations from its two sides gave the structures before and after it. Those could stop at 0.05 eV/Å, so either may be a shelf and no true minimum.", "top_above_the_reactants_eV": {"r²SCAN+rVV10": 1.49, "optB88-vdW": 1.42, "RPBE": 1.53}, "top_above_the_free_molecule_eV": {"r²SCAN+rVV10": 0.66, "optB88-vdW": 0.71, "RPBE": 1.92, "signs": "agree"}, "reaction_energy_eV": {"rev-vdW-DF2": -1.06, "r²SCAN+rVV10": -1.21, "optB88-vdW": -1.0, "RPBE": -0.63, "range": "0.58 eV, 59% of their mean size (0.21 eV without RPBE)", "signs": "agree"}, "rates": {"about": "By transition-state theory, at kT/h over the highest in free energy of the top and the two sides, with no tunnelling, diffusion or count of equivalent paths. Where two fragments meet, a constant is per site, and is to be multiplied by both coverages. The adsorbate's atoms vibrate harmonically on a rigid slab, with imaginary modes and those under 50 cm⁻¹ raised to that, which understates the entropy of what is loosely bound.", "°C": [200, 300, 400], "forward": {"rev-vdW-DF2_zero_point_change_to_the_top_eV": -0.07, "rev-vdW-DF2_prefactor_over_the_top_at_300_°C_per_s": "3.7e+11", "log10_rate_constant_per_s": {"rev-vdW-DF2": [-2.5, 0.0, 1.7], "r²SCAN+rVV10": [-3.5, -0.9, 1.0], "optB88-vdW": [-2.8, -0.3, 1.4], "RPBE": [-4.0, -1.3, 0.6], "range": [1.5, 1.3, 1.1], "range_without_RPBE": [1.0, 0.9, 0.7]}}, "backward": {"rev-vdW-DF2_zero_point_change_to_the_top_eV": -0.06, "rev-vdW-DF2_prefactor_over_the_top_at_300_°C_per_s": "9.2e+11", "log10_rate_constant_per_s": {"rev-vdW-DF2": [-13.5, -9.1, -6.0], "r²SCAN+rVV10": [-16.1, -11.2, -7.8], "optB88-vdW": [-13.1, -8.8, -5.7], "RPBE": [-10.5, -6.6, -3.8], "range": [5.6, 4.6, 4.0], "range_without_RPBE": [3.0, 2.4, 2.1]}}, "from_the_gas": {"about": "Of an ideal gas that is trapped at every collision, and then either leaves or takes this step, on 15 sites a nm².", "collisions_per_site_and_s_at_10_Pa": [7700.0, 7000.0, 6500.0], "log10_chance_per_collision": {"rev-vdW-DF2": [-12.3, -10.9, -9.8], "r²SCAN+rVV10": [-11.2, -10.0, -9.1], "optB88-vdW": [-11.8, -10.4, -9.5], "RPBE": [-24.6, -21.0, -18.5], "range": [13.4, 11.0, 9.4], "range_without_RPBE": [1.1, 0.9, 0.7]}}}, "in_rev-vdW-DF2": {"apart": {"SiCl(CH3)3*": "Cl to 1 Ir", "CH3*": "C to 1 Ir", "SiCl(CH3)2*": "Si to 1 Ir; Cl to 1 Ir"}, "along_the_path": {"before": {"eV_against_the_top_on_the_structures_mesh": -1.41, "parting_C1–Si5_Å": 1.86, "bonded": "Cl to 1 Ir"}, "top": {"eV_against_the_top_on_the_structures_mesh": 0.0, "parting_C1–Si5_Å": 2.81, "bonded": "C to 1 Ir"}, "after": {"eV_against_the_top_on_the_structures_mesh": -2.18, "parting_C1–Si5_Å": 4.02, "bonded": "C to 2 Ir; H to 1 Ir; Si to 1 Ir; Cl to 1 Ir"}}, "at_the_top": {"bonds_to_the_slab_Å": {"C1–Ir(s)": [2.03]}, "own_bonds_Å": {"C1–H3": 1.21, "H3–Si5": 1.77, "Si5–C6": 1.86, "Si5–C10": 1.86, "Si5–Cl14": 2.06}, "bader_charge_e": 0.21, "bader_charges_e": {"C1": -0.16, "Si5": 2.51, "C10": -0.73, "Cl14": -0.74}, "work_function_eV": {"clean": 5.75, "with_it": 4.31}, "d_band_centre_of_the_bonded_atoms_when_clean_eV": -2.13, "largest_move_of_a_slab_atom_Å": 0.14, "wavenumbers_cm-1": "65i 21 31 59 110 129 145 167 177 185 199 203 252 385 479 520 663 676 717 767 772 787 843 943 1039 1204 1218 1238 1331 1365 1376 1399 1405 1819 2909 2944 2951 2997 3015 3021 3036 3046", "structure_Å": "C1 0.00 0.00 2.17; H2 0.30 0.93 2.67; H3 -1.20 -0.07 2.32; H4 0.39 -0.89 2.68; Si5 -2.43 0.18 3.55; C6 -4.18 -0.44 3.43; H7 -4.78 0.17 2.74; H8 -4.61 -0.39 4.45; H9 -4.21 -1.48 3.08; C10 -1.52 -0.64 4.96; H11 -2.10 -0.52 5.88; H12 -1.41 -1.71 4.75; H13 -0.52 -0.20 5.10; Cl14 -2.35 2.23 3.71; Ir(s) 0.03 -0.01 0.14"}}, "notes": ["SiCl(CH3)3* is taken as it lands from the gas, with no full bond from its Si to the slab. A form with one may be much lower, and may be the one in which it lands on another face.", "In RPBE the reactant lies above the free molecule at this structure, so that method's rates here mean little."], "run_times": ["a search for a fragment's poses with the learned potential PET-MAD (110 atoms): 1,340 s on 16 vCPUs (Intel Xeon).", "a search for a step's saddles with the learned potential PET-MAD (110 atoms): 4,486 s on 16 vCPUs (AMD EPYC).", "rev-vdW-DF2 search for a saddle and its ends in our DFT code, with the learned potential PET-MAD choosing the steps, 2 runs (110 atoms): 1,547 to 9,758 s each on 16 vCPUs (AMD EPYC).", "rev-vdW-DF2 relaxation of a slab in our DFT code (96 atoms): 58 s on 16 vCPUs (AMD EPYC).", "rev-vdW-DF2 single point on a slab in our DFT code, with a search for lower electronic states, 3 runs (96 to 110 atoms): 37 to 626 s each on 16 vCPUs (AMD EPYC).", "r²SCAN+rVV10 single point on a slab in our DFT code, with a search for lower electronic states, 2 runs (96 to 110 atoms): 276 to 790 s each on 16 vCPUs (AMD EPYC, Intel Xeon).", "optB88-vdW single point on a slab in our DFT code, with a search for lower electronic states, 2 runs (96 to 110 atoms): 70 to 96 s each on 16 vCPUs (AMD EPYC).", "RPBE single point on a slab in our DFT code, with a search for lower electronic states, 2 runs (96 to 110 atoms): 52 to 61 s each on 16 vCPUs (AMD EPYC).", "searches for saddles and their ends with a learned potential, and not DFT (110 atoms): 14 s on one shared H100.", "rev-vdW-DF2 relaxation of a held top in our DFT code, with the learned potential PET-MAD choosing the steps (110 atoms): 137 s on 16 vCPUs (AMD EPYC).", "rev-vdW-DF2 force constants of an adsorbate by finite differences in our DFT code, 3 runs (110 atoms): 732 to 2,077 s each on 16 vCPUs (AMD EPYC, Intel Xeon)."]}